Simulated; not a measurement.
{"formula": "LaY9In2", "space_group": "P4/mmm", "property": "electric field gradients and quadrupole couplings", "method": {"name": "r²SCAN", "program": "dft", "known_error": "In our tests on 74 crystals, none a known magnet or with a U, 83 quadrupole couplings lay typically 10% from the measured ones, but small ones can be far off, and in four salts with nearly degenerate d orbitals Fe's Mössbauer splittings were mostly 1.6 to 3 times too large."}, "notes": ["The gradients are for atoms at rest. Vzz is the tensor's principal value of largest size. A coupling is the size of eQVzz/h, for the isotope's tabulated quadrupole moment Q (Stone, IAEA, INDC(NDS)-0833, 2021). A site's number counts its element's sites in the structure's order.", "Spin–orbit coupling is left out, which can move the gradients at and beside In. In our tests it moved some heavy elements' by next to nothing, and Bi's in Bi₂Se₃ by over half.", "The gradients are those of the magnetic state, whose order, uneven filling of the orbitals or slight distortion can give a site a gradient or an asymmetry that the structure's symmetry forbids. Where it makes a site's atoms differ, the largest is given. An NQR line leaves out the hyperfine field of that order, which would split it.", "The remaining notes are on the crystal's structure and ground state.", "r²SCAN can give a metal moments that are too large, or that the real one lacks, and can choose the wrong order."], "caution": "Some of these results are doubtful; see the notes after them.", "structure": {"cell": {"a": 4.989, "c": 14.892}, "sites": [["La", "1a", 0, 0, 0], ["Y", "1c", 0.5, 0.5, 0], ["Y", "2e", 0, 0.5, 0.5], ["Y", "2h", 0.5, 0.5, 0.3422], ["Y", "4i", 0, 0.5, 0.1769], ["In", "2g", 0, 0, 0.3388]], "relaxed_in": "r²SCAN", "starting_structure": "a calculated one from the Alexandria database"}, "values": {"sites": {"La": {"Vzz_1e21_V_per_m2": 4.53, "asymmetry": 0.0, "isotope": "139La", "quadrupole_coupling_size_MHz": 22.5, "highest_NQR_line_MHz": 4.83}, "Y1": {"Vzz_1e21_V_per_m2": -3.98, "asymmetry": 0.0}, "Y2": {"Vzz_1e21_V_per_m2": -0.85, "asymmetry": 0.91}, "Y3": {"Vzz_1e21_V_per_m2": -1.44, "asymmetry": 0.0}, "Y4": {"Vzz_1e21_V_per_m2": -1.14, "asymmetry": 0.29}, "In": {"Vzz_1e21_V_per_m2": 1.53, "asymmetry": 0.0, "Vzz_axis": "along c", "isotope": "115In", "quadrupole_coupling_size_MHz": 28.6, "highest_NQR_line_MHz": 4.77}}}, "ground_state": {"method": "r²SCAN", "program": "dft", "energy_above_hull_meV_per_atom": 70, "magnetic_order": "antiferromagnetic", "kind_of_order_is_decided_in_this_method": false}, "notes_on_the_results": {"notes": ["By Löwdin's projections, In's p orbital along the axis of Vzz holds 0.90 electrons, and the two across it 0.92 each on average. These counts move charge from anions to cations, so they compare only between sites with like neighbours, and to about 0.03 electron. In our tests an imbalance of under 0.2 electron followed the gradient poorly.", "At La, Y1, Y2, Y3 and Y4, a coarser mesh of k-points may change the gradient by up to a quarter, or by 0.04 × 10²¹ V/m² where it is small.", "Where the asymmetry is near 1, Vzz's sign and axis say little.", "The remaining notes are on the crystal's structure and ground state.", "The magnetic order is undecided, since the lowest states are too close to rank with confidence.", "Against the structure on which the magnetic orders were first compared, the lowest one's relaxation strains the crystal by up to 2.1% and shifts atoms by up to 0.05 Å."]}, "run_times": {"this_property": ["r²SCAN single point with electric field gradients, 2 runs (12 atoms, spin-polarised): 78 s (256 k-points) and 89 s (486 k-points) on 16 vCPUs (AMD EPYC).", "r²SCAN single point (12 atoms, 256 k-points, spin-polarised): 93 s on 16 vCPUs (AMD EPYC).", "Together these used 69 vCPU-minutes."]}}